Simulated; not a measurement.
{"formula": "TaTeBr9", "space_group": "P2_1/m", "property": "spin–orbit splittings at the band edges", "method": {"name": "r²SCAN with spin–orbit coupling", "program": "dft", "known_error": "In our tests on 11 semiconductors with no atom heavier than tellurium, r²SCAN's split-off energies were typically 5% under the measured ones (in Carrier and Wei, arXiv:cond-mat/0403409), while its gaps are usually too narrow, and its spin splittings have had only one test against measurement (Sakano et al., arXiv:1205.3005)."}, "notes": ["The bands, and so the gap, were made self-consistent with spin–orbit coupling, with no atom moved.", "The crystal has an inversion, which with time reversal keeps every level twofold, so no band's spins are split.", "Coordinates of k are in the reciprocal axes of the conventional cell.", "The remaining notes are on the crystal's structure and ground state.", "In a crystal of molecules, the gap in r²SCAN+rVV10 was typically 35 to 45% narrower than by G₀W₀ in our tests."], "values": {"r²SCAN_gap_without_the_coupling_eV": 2.19, "r²SCAN_gap_with_the_coupling_eV": 2.1, "valence_top_at": "near k = (0, 0.17, 0.5)", "conduction_bottom_at": "near k = (0.5, 0.25, 0)", "valence_spin_splitting_meV": 0, "valence_spin_splitting_coefficient_α_eV_Å": 0, "conduction_spin_splitting_meV": 0, "conduction_spin_splitting_coefficient_α_eV_Å": 0}, "structure": {"cell": {"a": 6.578, "b": 11.352, "c": 9.908, "beta": 103.42}, "sites": [["Ta", "2e", 0.1385, 0.25, 0.138], ["Te", "2e", 0.2603, 0.25, 0.5409], ["Br", "2e", 0.5026, 0.25, 0.3155], ["Br", "2e", 0.7797, 0.25, 0.0008], ["Br", "2e", 0.9627, 0.25, 0.6617], ["Br", "4f", 0.0347, 0.0947, 0.3066], ["Br", "4f", 0.2582, 0.0905, 0.0113], ["Br", "4f", 0.4655, 0.0833, 0.6766]], "relaxed_in": "r²SCAN+rVV10", "starting_structure": "a calculated one from the Materials Project"}, "ground_state": {"method": "r²SCAN+rVV10", "program": "dft", "energy_above_hull_meV_per_atom": 5, "magnetic_order": "none"}, "notes_on_the_results": {"notes": ["Without the coupling, neither edge is a threefold level that lies clear of the other bands, so no split-off energy is given."]}, "run_times": {"this_property": ["r²SCAN single point (22 atoms, 12 k-points): 14 s on 4 vCPUs (AMD EPYC).", "r²SCAN single point (22 atoms, 60 k-points): 11 s on 16 vCPUs (AMD EPYC).", "r²SCAN single point with band energies, 3 runs (22 atoms, 12 k-points): from 12 s (bands at 17 k-points) to 27 s (bands at 65 k-points) on 16 vCPUs (AMD EPYC), summing to 57 s.", "r²SCAN+SOC single point with band energies (22 atoms, 12 k-points, with a search for the band edges over many further k-points): 27 s on 16 vCPUs (AMD EPYC).", "Together these used 26 vCPU-minutes."]}}